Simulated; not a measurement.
{"formula": "Rb2ZnSbH", "space_group": "P2_1/m", "property": "relaxed structure and formation energy", "method": {"name": "r²SCAN+rVV10", "program": "dft"}, "notes": ["A learned potential took the relaxation's first steps, and DFT finished it. No distortion of lower symmetry was looked for, except any that an order of spins or orbitals brings, so the crystal may be unstable against one.", "The values with spin–orbit coupling rest on a further run, with no atom moved. All the others leave it out.", "The hull is built from a list of measured and predicted phases of these elements, in the same method. Most of those were relaxed by a learned potential and then loosely by DFT, which in a few left the potential's cell as it was.", "The formation energy leaves out zero-point energy, which matters with so much hydrogen.", "A label such as Rb1 counts that element's sites, in the structure's order.", "The formation energy is relative to bcc Rb, hcp Zn, rhombohedral Sb and H₂ molecules.", "Our list of phases has no other structure of this formula, so none was compared.", "The gap in r²SCAN+rVV10 is typically 20 to 30% too narrow, by our tests."], "structure": {"cell": {"a": 7.315, "b": 4.475, "c": 10.129, "beta": 108.95}, "sites": [["Rb", "2e", 0.1963, 0.25, 0.4029], ["Rb", "2e", 0.2147, 0.25, 0.9585], ["Zn", "2e", 0.5479, 0.25, 0.7622], ["Sb", "2e", 0.645, 0.25, 0.2846], ["H", "2e", 0.7902, 0.25, 0.8267]], "relaxed_in": "r²SCAN+rVV10", "before_relaxation": {"source": "a calculated one from the Alexandria database", "space_group": "P2_1/m", "cell": {"a": 7.422, "b": 4.533, "c": 10.506, "beta": 109.91}, "sites": [["Rb", "2e", 0.1994, 0.25, 0.4068], ["Rb", "2e", 0.2198, 0.25, 0.9548], ["Zn", "2e", 0.5527, 0.25, 0.7644], ["Sb", "2e", 0.6435, 0.25, 0.2855], ["H", "2e", 0.7956, 0.25, 0.833]]}}, "values": {"formation_energy_eV_per_atom": -0.43, "energy_above_hull_meV_per_atom": 26, "cohesive_energy_eV_per_atom": 2.12, "band_gap_eV": 1.86, "gap_is_direct": false, "least_direct_gap_eV": 1.89, "density_g_per_cm3": 3.8, "volume_Å3_per_atom": 31.36, "magnetic_order": "none", "formation_energy_with_spin_orbit_eV_per_atom": -0.43, "band_gap_with_spin_orbit_eV": 1.84, "least_direct_gap_with_spin_orbit_eV": 1.87, "dimensions_of_bonding": 3, "is_polar": false, "nearest_neighbours_Å": {"Zn–H": 1.68, "Zn–Sb": 2.61, "Rb–H": 2.95}, "neighbours": {"Rb1": "2 H at 3.25 Å (87° apart), 3 Zn (2 at 3.65 and 1 at 3.71 Å) and 4 Sb (2 at 3.74, 1 at 3.82 and 1 at 3.84 Å)", "Rb2": "3 H (1 at 2.95 and 2 at 3.13 Å), 3 Zn (2 at 3.58 and 1 at 3.61 Å) and 3 Sb (2 at 3.71 and 1 at 3.75 Å)", "Zn": "1 H at 1.68 Å, 2 Sb at 2.61 Å (Sb–Zn–Sb 118°) and 6 Rb at 3.58 to 3.71 Å", "Sb": "2 Zn at 2.61 Å (118° apart) and 7 Rb at 3.71 to 3.84 Å", "H": "1 Zn at 1.68 Å and 5 Rb (1 at 2.95, 2 at 3.13 and 2 at 3.25 Å) [HZnRb₅ octahedron, uneven bonds, angles 86 to 93°]"}, "lowest_mixture_of_other_formulas": [{"formula": "Rb2ZnH4", "space_group": "Pnma", "share_of_atoms": 0.35, "formation_energy_eV_per_atom": -0.337, "structure_is_from": "the Materials Project"}, {"formula": "Rb4ZnSb2", "space_group": "C222_1", "share_of_atoms": 0.35, "formation_energy_eV_per_atom": -0.544, "structure_is_from": "our own calculations"}, {"formula": "RbZnSb", "space_group": "P6_3/mmc", "share_of_atoms": 0.3, "formation_energy_eV_per_atom": -0.491, "structure_is_by_analogy": true}], "energy_above_that_mixture_meV_per_atom": 26}, "notes_on_the_results": {"notes": ["No moments survive from a start with parallel spins.", "The band gap is indirect, from a point near k = (0.48, 0.41, −0.05) to a point near k = (0.2, 0, 0.2). The least direct gap lies at a point near k = (0.2, 0, 0.2). Here k is in the reciprocal axes of the conventional cell."], "on_the_method": {"known_error": "On compounds with a large volume per atom in our tests, it missed measured formation enthalpies by 0.06 eV per atom and volumes by 1.7% on average. Its competing phases and elements may have used any of our builds. Put on one zero, their energies agreed within 0.13 meV per atom in nine of ten, but about one magnetic run in fifty ended in another state."}}, "run_times": {"relaxation_and_ground_state": ["The learned potential PET-MAD, first guess at the structure, which DFT may not use (10 atoms): 11 s on 4 vCPUs (Intel Xeon).", "r²SCAN+rVV10 single point, 3 runs (10 atoms): from 7 s (18 k-points) to 18 s (36 k-points, spin-polarised) on 4 vCPUs (Intel Xeon), summing to 42 s.", "r²SCAN+rVV10 relaxation (10 atoms, 36 k-points, 6 steps): 12 s on 16 vCPUs (Intel Xeon).", "r²SCAN+rVV10 single point with band energies, 2 runs (10 atoms, 36 k-points): 9 s (bands at 60 k-points) and 32 s (bands at 80 k-points) on 16 vCPUs (Intel Xeon).", "r²SCAN+rVV10 single point with band energies (10 atoms, 36 k-points, bands at 15 k-points): 12 s on 4 vCPUs (Intel Xeon).", "r²SCAN+rVV10+SOC single point with band energies (10 atoms, 18 k-points, bands at 13 k-points): 10 s on 16 vCPUs (Intel Xeon).", "Together these used 21 vCPU-minutes."]}}